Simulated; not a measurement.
{"formula": "BaZnP2O7", "space_group": "P-1", "property": "surface energy and band edges", "of": {"face": "(0 1 0)", "termination": "O, with O at 0.76 Å and O at 0.93 Å beneath it as cut"}, "method": {"name": "r²SCAN on a slab, with HSE06 for the band edges that are marked so", "program": "dft", "known_error": "In our tests on ten faces, ionisation energies were on average 0.4 eV off in HSE06 and 0.8 in r²SCAN, and up to 1.1 and 1.7 too low (MgO), and seven faces' affinities 0.3 and 0.4 eV off on average, and up to 0.9 and 1.2; the surface energy is untested."}, "notes": ["The cut breaks 9.9 Ba–O (2.70 to 2.78 Å) bonds per nm², for the two new faces together.", "The slab is bare and stoichiometric. A learned potential (PET-OMat) chose its cut and starting positions, from which r²SCAN relaxed it, with its middle held. A reconstruction may have been missed.", "The remaining notes are on the crystal's structure and ground state.", "The gap in r²SCAN is typically 20 to 30% too narrow, by our tests."], "values": {"surface_energy_J_per_m2": 0.38, "ionisation_energy_eV": 7.48, "electron_affinity_eV": 2.22, "ionisation_energy_hse06_eV": 8.35, "electron_affinity_hse06_eV": 1.84, "gap_at_face_eV": 5.26, "tensile_surface_stress_averaged_over_directions_N_per_m": 0.9, "outer_atoms_move_out_from_slab_middle_A": {"O": -0.06}}, "structure": {"cell": {"a": 5.311, "b": 7.357, "c": 7.595, "alpha": 102.57, "beta": 92.5, "gamma": 94.11}, "sites": [["Ba", "2i", 0.2018, 0.2765, 0.4317], ["Zn", "2i", 0.2007, 0.1119, 0.8946], ["P", "2i", 0.2972, 0.7689, 0.2855], ["P", "2i", 0.2949, 0.6887, 0.8998], ["O", "2i", 0.0677, 0.8857, 0.2974], ["O", "2i", 0.1112, 0.8447, 0.9061], ["O", "2i", 0.2153, 0.5218, 0.7534], ["O", "2i", 0.2702, 0.6275, 0.0901], ["O", "2i", 0.2951, 0.6521, 0.426], ["O", "2i", 0.4315, 0.2311, 0.1031], ["O", "2i", 0.4559, 0.1087, 0.7033]], "relaxed_in": "r²SCAN", "starting_structure": "a measured one from the Crystallography Open Database", "slab": {"atoms": 66, "thickness_A": 21.5, "surface_cell": {"a": 5.31, "b": 7.6, "gamma": 87.5}}}, "ground_state": {"method": "r²SCAN", "program": "dft", "energy_above_hull_meV_per_atom": 0, "magnetic_order": "none"}, "notes_on_the_results": {"notes": ["Another cut of this face gives 0.42 J/m²."]}, "run_times": {"this_property": ["The learned potential PET-OMat, first guess at the structure, which DFT may not use (22 atoms): 11 s on 4 vCPUs (AMD EPYC).", "The learned potential PET-OMat, screening and relaxations of candidate slabs, 4 runs: from 2.2 min (at most 128 atoms, 1 face) to 11 min (at most 128 atoms, 15 faces) on 16 vCPUs, summing to 21 min.", "r²SCAN relaxation in a fixed cell, 8 runs (cell with vacuum): from 27 s (44 atoms, 9 k-points, 7 steps) to 48 s (44 atoms, 12 k-points, 9 steps) on 16 vCPUs (AMD EPYC), summing to 5.3 min.", "r²SCAN single point, 13 runs: from 8 s (22 atoms, 48 k-points) to 32 s (66 atoms, 12 k-points, cell with vacuum) on 16 vCPUs (AMD EPYC), summing to 4.0 min.", "r²SCAN single point, 2 runs: 16 s (22 atoms, 45 k-points) and 39 s (44 atoms, 4 k-points, cell with vacuum) on 4 vCPUs (AMD EPYC).", "r²SCAN single point with band energies, 4 runs (66 atoms, cell with vacuum): from 50 s (9 k-points, bands at 20 k-points) to 62 s (12 k-points, bands at 29 k-points) on 16 vCPUs (AMD EPYC), summing to 3.8 min.", "r²SCAN single point with band energies, 2 runs (22 atoms, 24 k-points, bands at 1 k-point): 12 s each on 4 vCPUs (AMD EPYC).", "HSE06 single point with band energies (22 atoms, 24 k-points, bands at 1 k-point): 24 s on 16 vCPUs (AMD EPYC).", "HSE06 single point, 4 runs (44 atoms, cell with vacuum): from 7.1 min to 12 min (both of those: 6 k-points) on 16 vCPUs (AMD EPYC), summing to 38 min.", "Together these used 19 vCPU-hours.", "These runs were for 4 cuts of its faces together."]}}